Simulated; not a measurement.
{"formula": "P2Te2O9", "space_group": "Cc", "property": "point defect", "of": {"defect": "Sb on Te's site", "site": ["Te", "4a", 0.0252, 0.4697, 0.0574]}, "method": {"name": "r²SCAN supercell at one k-point, searched from several starting structures in PBEsol, corrected for its size, and set against HSE06's band edges", "program": "VASP 6.6.1, with our DFT code for the band edges and the permittivity, and pydefect 0.10.1 for the correction", "known_error": "Twenty donors' levels were 0.15 eV from measured ones on average, but the seven deeper than 0.1 eV were 0.4 off and the worst 1.4; formation energies were 0.5 eV off for Schottky and Frenkel pairs, nearly all in halides, and a like calculation of neutral oxygen vacancies was 0.8 eV off."}, "notes": ["Charges from +1 to −1 were calculated, in a supercell of 78 atoms whose images lie 10.6 Å apart. There, at one mean-value k-point, away from Γ, VASP relaxed nine defect structures with PBEsol, and then, with r²SCAN, the best at each charge that the defect held. A relaxation stops, often at its first step in the second functional, once it is predicted to gain under 4 meV more in the first or 8 meV in the second, and that gain is counted. One that runs out of steps may have up to 50 meV left. The size correction (after Kumagai and Oba) uses a static permittivity of 12.9 to 19.0 by axis. Of two sites it is on the one that is lowest at a charge of −1, by 0.15 eV in PBEsol. Its other charges were started only there, and on another site its levels may differ.", "The band edges are HSE06's, by our DFT code, 5.1 eV apart. Aligned by the mean electrostatic potential, HSE06's valence-band top lies 0.60 eV below r²SCAN's, and its conduction-band bottom 0.32 eV above r²SCAN's, whose gap is 4.15 eV with the supercell's settings. These values leave out spin–orbit coupling, which narrows the ground state's gap by 0.14 eV. Unless it is said below, a deep level stays put while those edges move, so its depth changes by that edge's shift.", "Only the nearest neighbours are listed, so longer bonds may be left out.", "The remaining notes are on the crystal's structure and ground state.", "The gap in r²SCAN is typically 20 to 30% too narrow, by our tests.", "With spin–orbit coupling a gap in r²SCAN is usually too narrow, so it needn't be nearer the real one than the gap without."], "caution": "Some of these results are doubtful; see the notes after them.", "values": {"stable_charges": null, "transition_levels": null, "formation_energy_with_fermi_level_at_valence_band_top_eV": null, "formation_energy_with_fermi_level_in_mid_gap_eV": null}, "structure": {"cell": {"a": 5.373, "b": 13.675, "c": 9.606, "beta": 103.4}, "sites": [["P", "4a", 0, 0.0971, 0], ["P", "4a", 0.0588, 0.1832, 0.5913], ["Te", "4a", 0.0252, 0.4697, 0.0574], ["Te", "4a", 0.256, 0.2104, 0.2947], ["O", "4a", 0.0051, 0.2039, 0.9519], ["O", "4a", 0.0103, 0.1909, 0.4268], ["O", "4a", 0.0411, 0.2831, 0.6618], ["O", "4a", 0.0736, 0.0934, 0.1651], ["O", "4a", 0.1932, 0.0352, 0.9415], ["O", "4a", 0.2297, 0.4455, 0.4416], ["O", "4a", 0.3296, 0.1407, 0.6469], ["O", "4a", 0.3566, 0.3842, 0.1314], ["O", "4a", 0.4754, 0.1082, 0.3872]], "relaxed_in": "r²SCAN", "starting_structure": "a measured one from the Crystallography Open Database"}, "ground_state": {"method": "r²SCAN", "program": "our DFT code", "energy_above_hull_meV_per_atom": 0, "magnetic_order": "none"}, "notes_on_the_results": {"notes": ["The defect's levels aren't settled, since at a charge of +1 a run didn't finish or didn't settle.", "The study goes on without counting those runs of the defect, so none of the numbers below is settled. As the Fermi level rises through the gap, the defect's charge goes from +1 to 0, then −1. (+1/0) isn't settled: it comes out 1.28 eV above the valence-band top and 3.79 eV below the conduction-band bottom, but would move towards the trapped hole's level by as much as that one is too deep. The crossing (+1/−1) doesn't depend on that, and lies 1.66 eV above the valence-band top. (0/−1) lies 2.04 eV above the valence-band top and 3.03 eV below the conduction-band bottom: its hole traps itself on a single Sb (one with 5 O neighbours). That comes from the closed shell's own orbital, counted from the band edge, which avoids the self-interaction that spreads such a carrier. This level moves with that edge, so HSE06's shift is no part of its depth. In our tests a carrier that spreads this far over its neighbours came out 0.2 to 0.3 eV too deep in a cell of the usual size. A missing state could only deepen the acceptor level.", "At a charge of −1, it has 5 O at 2.03 to 2.24 Å, where Te had 5 O at 1.92 to 2.13 Å. At a charge of +1, it has 5 O at 1.88 to 1.98 Å, where Te had 5 O at 1.92 to 2.13 Å, and lies 0.4 Å off the site. At a charge of 0 the defect has the trapped hole. 43% of its orbital is on one Sb, with 42% in all on four O nearby. The Sb's 5 bonds to O, of 2.03 to 2.24 Å, shorten by between 0.09 and 0.15 Å. The Sb moves 0.22 Å relative to those neighbours.", "Formation energy, not settled: 0.25 eV with the Fermi level in mid-gap (−0.53 eV at the valence-band top and −2.28 eV at the conduction-band bottom), under the conditions of growth that favour the defect most, with chemical potentials, counted from the elements at 0 K, of −1.82 eV for Sb and −0.35 eV for Te, in equilibrium with solid SbPO₄ from the Materials Project and solid SbO(PO₄) from the Materials Project. Where the energy is below zero, the defect would form until it had moved the Fermi level.", "At a charge of 0 the defect can capture an electron from the conduction-band bottom, which frees 3.03 eV. Its luminescence isn't settled, since its levels aren't, so these numbers are only for information. The atoms then move, by 3.3 amu^½ Å in mass-weighted distance, and give 1.43 eV to phonons, so the emission peaks at 1.60 eV. Of that relaxation, 0.42 eV is the correction for the cell's size, mostly for the ions' polarisation beyond it. The motion and its forces are only those within the cell. By the forces that set off that motion, the phonons' mean energy is 79 meV, and so the Huang–Rhys factor is 18. That makes the band 0.79 eV wide at half its height in the cold, and 0.83 eV at 300 K. The two states' parabolas cross 0.45 eV up, which is the classical barrier to capture without light. Any error in HSE06's gap passes into these energies.", "At a charge of +1 at least one starting structure didn't settle, or rearranged the whole cell, and is left out."]}, "run_times": {"this_property": ["Our DFT code, r²SCAN single point (26 atoms, 30 k-points): 17 s on 4 vCPUs (AMD EPYC).", "Our DFT code, HSE06 single point with band energies (26 atoms, 20 k-points, bands at 2 k-points): 90 s on 16 vCPUs (AMD EPYC).", "Our DFT code, r²SCAN single point with band energies (26 atoms, 75 k-points, bands at 4 k-points): 15 s on 16 vCPUs (AMD EPYC).", "Our DFT code, r²SCAN DFPT Γ-point phonons, permittivity and Born charges with their ground state (26 atoms, 30 k-points, further k-points of its own for the field's response): 74 s on 16 vCPUs (AMD EPYC).", "pydefect, finite-size charge corrections, 14 runs: 2 to 3 s each on 4 vCPUs (AMD EPYC), summing to 36 s.", "Its runs, timed or not, include those on the perfect crystal, and any on an element, but not those behind its hull of competing phases."]}}